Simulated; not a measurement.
{"formula": "Fe4RuIr5", "space_group": "P4/mmm", "property": "electric field gradients and quadrupole couplings", "method": {"name": "r²SCAN", "program": "dft", "known_error": "These runs use the DFT code's usual PAW data, as the ground state did."}, "notes": ["The gradients are for atoms at rest. Vzz is the tensor's principal value of largest size. A coupling is the size of eQVzz/h, for the isotope's tabulated quadrupole moment Q (Stone, IAEA, INDC(NDS)-0833, 2021). A site's number counts its element's sites in the structure's order.", "Spin–orbit coupling is left out, which can move the gradients at and beside Ir. In our tests it moved some heavy elements' by next to nothing, and Bi's in Bi₂Se₃ by over half.", "The gradients are those of the magnetic state, whose order, uneven filling of the orbitals or slight distortion can give a site a gradient or an asymmetry that the structure's symmetry forbids. Where it makes a site's atoms differ, the largest is given. An NQR line leaves out the hyperfine field of that order, which would split it.", "The remaining notes are on the crystal's structure and ground state.", "r²SCAN puts the magnetic metals Cr, Fe and Co too low in energy beside many of their compounds, so one that has been made can seem unstable, most of all where that element is among its competing phases.", "r²SCAN can give a metal moments that are too large, or that the real one lacks, and can choose the wrong order."], "caution": "Some of these results are doubtful; see the notes after them.", "values": {"sites": {"Fe1": {"Vzz_1e21_V_per_m2": -0.9, "asymmetry": 0.0}, "Fe2": {"Vzz_1e21_V_per_m2": -1.56, "asymmetry": 0.0}, "Ru": {"Vzz_1e21_V_per_m2": null}, "Ir1": {"Vzz_1e21_V_per_m2": 13.4, "asymmetry": 0.0, "Vzz_axis": "along c", "isotope": "191Ir", "quadrupole_coupling_size_MHz": 263, "highest_NQR_line_MHz": 132}, "Ir2": {"Vzz_1e21_V_per_m2": 4.96, "asymmetry": 0.0, "Vzz_axis": "along c", "isotope": "191Ir", "quadrupole_coupling_size_MHz": 97.9, "highest_NQR_line_MHz": 48.9}, "Ir3": {"Vzz_1e21_V_per_m2": 10.5, "asymmetry": 0.0, "Vzz_axis": "along c", "isotope": "191Ir", "quadrupole_coupling_size_MHz": 208, "highest_NQR_line_MHz": 104}}}, "structure": {"cell": {"a": 2.746, "c": 17.741}, "sites": [["Fe", "2g", 0, 0, 0.206], ["Fe", "2g", 0, 0, 0.4018], ["Ru", "1a", 0, 0, 0], ["Ir", "1d", 0.5, 0.5, 0.5], ["Ir", "2h", 0.5, 0.5, 0.1047], ["Ir", "2h", 0.5, 0.5, 0.3025]], "relaxed_in": "r²SCAN", "starting_structure": "a calculated one from the Alexandria database"}, "ground_state": {"method": "r²SCAN", "program": "dft", "energy_above_hull_meV_per_atom": 27, "magnetic_order": "antiferromagnetic"}, "notes_on_the_results": {"notes": ["In 10²¹ V/m², Vzz comes out as −1.51 (asymmetry 0.00) at Ru. That isn't given as a value, since it changes much with the k-points.", "At Ir2, a coarser mesh of k-points changes the gradient by 9%.", "By Löwdin's projections in the DFT code, Ir1's d orbitals hold 8.09 electrons, and dxy + dx²−y² − (dxz + dyz)/2 − dz² is −0.11, with z along the axis of Vzz; Ir2's d orbitals hold 7.95 electrons, and dxy + dx²−y² − (dxz + dyz)/2 − dz² is −0.06, with z along the axis of Vzz; Ir3's d orbitals hold 8.08 electrons, and dxy + dx²−y² − (dxz + dyz)/2 − dz² is −0.12, with z along the axis of Vzz. These counts move charge from anions to cations, so they compare only between sites with like neighbours, and to about 0.03 electron. A positive imbalance makes Vzz more positive, but uneven p orbitals, which aren't counted, often outweigh it.", "The gradient at Ir1, Ir2 and Ir3 is less sure than the known error says.", "At Fe1 and Fe2, a coarser mesh of k-points may change the gradient by up to a quarter, or by 0.04 × 10²¹ V/m² where it is small."]}, "run_times": {"this_property": ["r²SCAN single point with electric field gradients (20 atoms, 768 k-points, spin-polarised): 2.3 min on 16 vCPUs (Intel Xeon).", "r²SCAN single point with electric field gradients on a coarser k-mesh as a check (20 atoms, 324 k-points, spin-polarised): 2.8 min on 4 vCPUs (Intel Xeon).", "r²SCAN single point (20 atoms, 324 k-points, spin-polarised): 27 s on 16 vCPUs (AMD EPYC).", "Together these used 55 vCPU-minutes."]}}